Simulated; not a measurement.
{"formula": "CsCePdS3", "space_group": "P2_1/m", "property": "orbital make-up of the electronic states", "method": {"name": "r²SCAN+rVV10, with Löwdin's projections of the states", "program": "our DFT code", "known_error": "In our tests on 61 crystals, our DFT code and VASP agreed within 0.05 eV on a centre and 1 point on a share nine times in ten, but another choice of orbitals often changes a share by 10 to 60% of itself, and typically moves a centre by 0.1 eV, or by 0.3 for an early metal's d and 0.7 for a metal's p."}, "notes": ["Our DFT code projects the states on free atoms' orbitals, made orthogonal by Löwdin's method, and our own script averages over energy, so counts and shares are approximate.", "A shell's centre is the mean energy of the middle 80% of its filled states, over all its element's atoms, and its marks are the means around their 10% and 90% points. Its count includes its share of the bonds, so a formally empty shell has one too.", "Energies are from the Fermi level, and states are counted down to −12 eV, or −17 for Cs 5p, Ce 5d and S 3p. A shell may have gaps between its marks, so its centre is a mean and needn't be a level. Weight in a distant band can pull a mark far out, and the centre too.", "Densities of states are of both spins, and are converged to about 5%, except beside narrow peaks and in dips. Those at the Fermi level are averaged over about 0.1 eV, so beside a steep edge they take in its tail.", "The empty d shell of Cs isn't projected on, though those of Ca, Sr and Ba are. So the other atoms' figures take in part of that weight, and can read up to about a fifth higher than they would beside one of those three.", "The rest of the states lies in shells that aren't named, such as most elements' outer s, or in no orbital, as between the atoms. Most metals' empty p shells aren't projected on, so their neighbours' counts and shares take in part of that weight.", "The d shell of Ce is wide enough to take in part of the neighbours' states, so its weight in the filled states and at the Fermi level can be too high.", "These states are calculated without spin–orbit coupling, which would split Ce 4f and Cs 5p.", "The remaining notes are on the crystal's structure and ground state.", "r²SCAN leaves the 4f electron of trivalent Ce at the Fermi level, which can make an insulator a metal. A partly filled 4f shell has several states in r²SCAN, and a calculation can end in one that is up to 0.1 eV per atom above the lowest."], "structure": {"cell": {"a": 9.058, "b": 4.135, "c": 9.677, "beta": 110.61}, "sites": [["Cs", "2e", 0.2172, 0.25, 0.253], ["Ce", "2e", 0.6881, 0.25, 0.1529], ["Pd", "2e", 0.0893, 0.25, 0.5802], ["S", "2e", 0.1261, 0.25, 0.8623], ["S", "2e", 0.5221, 0.25, 0.8507], ["S", "2e", 0.8023, 0.25, 0.4526]], "relaxed_in": "r²SCAN+rVV10", "starting_structure": "a calculated one from the Alexandria database"}, "values": {"filled_shells": {"Cs 5p": {"electrons_per_atom": 6.0, "centre_eV": -8.55, "lower_mark_eV": -8.8, "upper_mark_eV": -8.2}, "Ce 5d": {"electrons_per_atom": 2.2, "centre_eV": null, "lower_mark_eV": null, "upper_mark_eV": -1.6}, "Ce 4f": {"electrons_per_atom": 1.0, "centre_eV": -1.36, "lower_mark_eV": -2.7, "upper_mark_eV": -0.3}, "Pd 4d": {"electrons_per_atom": 9.0, "centre_eV": -2.82, "lower_mark_eV": -5.1, "upper_mark_eV": -0.7}, "S 3p": {"electrons_per_atom": 4.6, "centre_eV": -2.84, "lower_mark_eV": -4.9, "upper_mark_eV": -1.1}}, "states_at_the_fermi_level_per_eV_per_atom": 0.23, "mean_states_per_eV_per_atom_in_ranges_from_the_fermi_level": {"−1.5 to 0 eV": 0.53, "−0.3 to 0 eV": 0.23, "0 to 0.3 eV": 0.36, "0 to 1.5 eV": 1.67}, "shares_at_the_fermi_level_percent": {"Pd 4d": 35, "S 3p": 34, "Ce 4f": 24, "Ce 5d": 3, "the rest": 5}, "states_at_the_fermi_level_per_eV_per_atom_of_its_element": {"Ce 5d": 0.037, "Ce 4f": 0.33, "Pd 4d": 0.47, "S 3p": 0.15}}, "ground_state": {"method": "r²SCAN+rVV10", "program": "our DFT code", "energy_above_hull_meV_per_atom": 89, "magnetic_order": "none"}, "notes_on_the_results": {"notes": ["Part of Ce 5d lies far down, among the s bands, which pull its lower mark down to −12.3 eV, and can pull its centre too, which comes out at −4.06 eV, so neither is given as a value.", "Within 1.5 eV of the Fermi level the density of states, per eV and atom and averaged over about 0.1 eV, is highest (4.37) at +0.50 eV. It stays above half of that from +0.38 to +0.97 eV. Within 1.5 eV of the Fermi level it is lowest (0.001) at the upper end of that range."]}, "run_times": {"this_property": ["Our DFT code, r²SCAN+rVV10 single point with density of states (12 atoms, 180 k-points, 1,024-point k-mesh for the density of states): 78 s on 16 vCPUs (Intel Xeon)."]}}